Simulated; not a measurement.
{"formula": "Mg2Ge3O8", "space_group": "C2/m", "property": "point defect", "of": {"defect": "O vacancy", "site": ["O", "8j", 0.1135, 0.2262, 0.8697]}, "method": {"name": "DD-RSH-CAM supercell at one k-point, with the atoms held where r²SCAN left them after a search in PBEsol, and corrected for its size", "program": "VASP 6.6.1, with our DFT code for the band gap and the permittivities, and pydefect 0.10.1 for the correction", "known_error": "Seven anion vacancies' levels were 0.2 eV from measured ones on average."}, "notes": ["In our tests on nine oxides of Zn, Cd or main-group metals, DD-RSH-CAM's gap was always wider than the measured one, by 0.7 eV on average. So this gap may be too wide, and levels may lie nearer one edge or both than is given.", "The remaining notes are on the crystal's structure and ground state.", "The gap in r²SCAN is typically 20 to 30% too narrow, by our tests."], "caution": "Some of these results are doubtful; see the notes after them.", "values": {"host_band_gap_eV": 7.21, "stable_charges": [2, 0, -2], "further_charges_may_be_stable": true, "transition_levels": [{"charges": "+2/0", "above_valence_band_eV": 4.87, "below_conduction_band_eV": 2.34}, {"charges": "0/-2", "above_valence_band_eV": 6.72, "below_conduction_band_eV": 0.49}]}, "structure": {"cell": {"a": 9.912, "b": 5.691, "c": 4.882, "beta": 102.67}, "sites": [["Mg", "4i", 0.2874, 0, 0.8953], ["Ge", "2a", 0, 0, 0], ["Ge", "4h", 0, 0.2603, 0.5], ["O", "4i", 0.0999, 0, 0.3728], ["O", "4i", 0.3946, 0, 0.5992], ["O", "8j", 0.1135, 0.2262, 0.8697]], "relaxed_in": "r²SCAN", "starting_structure": "a calculated one from the Alexandria database"}, "ground_state": {"method": "r²SCAN", "program": "our DFT code", "energy_above_hull_meV_per_atom": 37, "magnetic_order": "none"}, "notes_on_the_results": {"notes": ["Charges from +2 to −2 were calculated, in a supercell of 78 atoms whose images lie 9.8 Å apart. There, at one mean-value k-point, away from Γ, VASP relaxed 13 defect structures with PBEsol, and then, with r²SCAN, the best at each charge that the defect held. A relaxation stops, often at its first step in the second functional, once it is predicted to gain under 4 meV more in the first or 8 meV in the second, and that gain is counted. One that runs out of steps may have up to 50 meV left. The size correction (after Kumagai and Oba) uses a static permittivity of 7.5 to 10.8 by axis. Of three sites it is on the one that is lowest at a charge of +2, by 0.35 and 0.46 eV in PBEsol. Its other charges were started only there, and on another site its levels may differ.", "VASP then ran DD-RSH-CAM on five of the defect's structures and on the perfect cell, with the atoms held. Those are the states that were stable in r²SCAN or might become so, and the hybrid hasn't tested any other charge. The valence-band top is the perfect cell's highest level, moved by r²SCAN's step from its k-point to the true top, and the gap of 7.2 eV is DD-RSH-CAM's by our DFT code. DD-RSH-CAM's share of exact exchange falls from 100% at short range to 30% at long range, which is the inverse of the crystal's electronic permittivity, and is half way between at 0.3 Å.", "As the Fermi level rises through the gap, the defect's charge goes from +2 to 0, then −2. (+2/0) lies 4.87 eV above the valence-band top and 2.34 eV below the conduction-band bottom. It takes more than one electron at once (negative U), and there the charge +1 lies 0.13 eV higher. (0/−2) lies 6.72 eV above the valence-band top and 0.49 eV below the conduction-band bottom. It takes more than one electron at once, but there the charge −1 lies 0.04 eV higher, so near that a negative U isn't shown.", "Counting from the valence-band top, the study from r²SCAN's energies, in HSE06's gap of 5.3 eV, has (+2/0) at 3.25 eV; (0/−1) at 5.30 eV. That puts (+2/0) 2.06 eV and (0/−1) 0.01 eV below HSE06's conduction-band bottom.", "At a charge of +2, its 2 nearest Ge (at first 1.91 Å away) move about 0.25 Å outwards, and its 2 nearest Mg (at first 2.05 to 2.13 Å away) move by 0.2 to 0.5 Å outwards. At a charge of 0, its 2 nearest Ge (at first 1.91 Å away) move about 0.1 Å inwards, and its 2 nearest Mg (at first 2.05 to 2.13 Å away) move about 0.2 Å outwards. At a charge of −2, its 2 nearest Ge (at first 1.91 Å away) move about 0.2 Å inwards, and its 2 nearest Mg (at first 2.05 to 2.13 Å away) move about 0.1 Å outwards.", "At a charge of −2, DD-RSH-CAM leaves a force of 0.8 eV/Å, net of any in the perfect cell, on an atom, so that state might gain up to some tenths of an eV by relaxing."]}, "run_times": {"this_property": ["Our DFT code, r²SCAN DFPT permittivity and Born charges with their ground state (13 atoms, 64 k-points, further k-points of its own for the field's response): 11 s on 16 vCPUs (AMD EPYC).", "Our DFT code, RPA@r²SCAN dielectric matrix at one q-point with its ground state (13 atoms, 6 k-points, 1,206 empty bands, 150 eV screening cutoff): 22 s on 16 vCPUs (AMD EPYC).", "Our DFT code, DD-RSH-CAM single point (13 atoms, 48 k-points): 33 s on 16 vCPUs (AMD EPYC).", "Our DFT code, DD-RSH-CAM's screened stand-in single point with band energies (13 atoms, 48 k-points, bands at 1 k-point): 42 s on 16 vCPUs (AMD EPYC).", "Our DFT code, r²SCAN single point (13 atoms, 64 k-points): 5 s on 4 vCPUs (AMD EPYC 9R45).", "Our DFT code, HSE06 single point with band energies (13 atoms, 48 k-points, bands at 1 k-point): 29 s on 16 vCPUs (AMD EPYC).", "Our DFT code, r²SCAN single point with band energies (13 atoms, 150 k-points, bands at 4 k-points): 8 s on 4 vCPUs (Intel Xeon Platinum 8488C).", "Our DFT code, r²SCAN DFPT Γ-point phonons, permittivity and Born charges with their ground state (13 atoms, 64 k-points, further k-points of its own for the field's response): 82 s on 4 vCPUs (Intel Xeon Platinum 8259CL).", "pydefect, finite-size charge corrections, 19 runs: 2 to 3 s each on 4 vCPUs (AMD EPYC), summing to 41 s.", "Its runs, timed or not, include those on the perfect crystal, and the semilocal search for the defect's structures."]}}